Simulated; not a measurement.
{"formula": "La2CuNiO6", "space_group": "R-3", "property": "Bader charges", "method": {"name": "r²SCAN+U (U = 3 eV on Cu and 2.4 eV on Ni), with Bader's analysis of the density", "program": "our DFT code", "known_error": "In our tests on over 100 crystals, our DFT code's and VASP's mean charges of an element differed by 0.01 e in the median, and by about 0.3 e at most, in perchlorates, where our DFT code's match a calculation with all the electrons."}, "notes": ["A Bader charge is not an oxidation state: in a salt it's usually smaller, and in an alloy it also counts how the atoms share the space.", "Our own script averages the atoms' charges, and gives any maximum of the density on a bond between two like atoms of a non-metal or metalloid to those atoms.", "Electrons between the atoms, as in an electride, count as an atom's unless the density has a maximum there.", "The remaining notes are on the crystal's structure and ground state.", "r²SCAN+U can choose the wrong magnetic order, or give one to a crystal that really has none."], "caution": "The crystal's structure or ground state is in some doubt; see the notes after the results.", "structure": {"cell": {"a": 5.492, "c": 13.134}, "sites": [["La", "6c", 0, 0, 0.2504], ["Cu", "3a", 0, 0, 0], ["Ni", "3b", 0, 0, 0.5], ["O", "18f", -0.0078, 0.4422, 0.7511]], "relaxed_in": "r²SCAN+U (U = 3 eV on Cu and 2.4 eV on Ni)", "starting_structure": "a calculated one from the Alexandria database"}, "values": {"mean_charges_e": {"La": 2.17, "Cu": 1.32, "Ni": 1.45, "O": -1.18}, "mean_basin_volumes_Å3": {"La": 17.1, "Cu": 7.5, "Ni": 6.9, "O": 11.0}}, "ground_state": {"method": "r²SCAN+U", "program": "our DFT code", "energy_above_hull_meV_per_atom": 23, "magnetic_order": "ferrimagnetic"}, "notes_on_the_results": {"notes": ["The remaining notes are on the crystal's structure and ground state.", "The crystal comes out as a metal with its U, which suits insulators: a U favours moments, and an order of charges or orbitals that would open a gap can be missed."]}, "run_times": {"this_property": ["Our DFT code, r²SCAN+U single point with Bader charges (10 atoms, 810 k-points, spin-polarised): 79 s on 16 vCPUs (AMD EPYC)."]}}